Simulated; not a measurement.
{"material": "MgRh6P4", "space_group": "P-6m2 (187)", "method": "Plane-wave PAW DFT in our DFT code, on a perfect, fully ordered crystal, which may really be disordered, or stable only at another pressure or temperature. The main method, r²SCAN, relaxed it at 0 K within its space group, and searched its primitive cell for a lower electronic or magnetic state. Its Fermi surface is in r²SCAN, PBEsol, LAK (the meta-GGA of Lebeda, Aschebrock and Kümmel), HSE06 and r²SCAN with spin–orbit coupling, all from that structure and any moments, with no further search. Spin–orbit coupling is left out unless it's named. The interpolated bands were cut into sheets at a row of energies, for a thermal mean at 295 K, and Chambers's formula was summed over the electrons' semiclassical orbits on them, without magnetic breakdown. Except in any section on phonons, the scattering isn't calculated. Every state is assumed to have either the same mean free path λ or the same relaxation time, whose size then cancels from the weak-field Hall coefficient. In r²SCAN with spin–orbit coupling the sheets are the program's coarser ones, since the run with the usual ones failed. The Hall tensors for assumed scattering in r²SCAN with spin–orbit coupling, at 295 K, and any bands' parts of them, come instead from further runs, in which our own code summed the weak-field limit of Chambers's formula over the sheets' triangles, with no orbits. Those sheets were cut at the usual accuracy.", "definitions": "The Hall tensor R is that of E = (R B) × J, and is negative for electrons. Its mean is a third of its trace. The Hall density is 1/|eR|, from that mean, and counts the carriers only for a single round pocket. ρλ is the resistivity times an equal path, and its mean is that of the mean conductivity. The Hall mobility is the size of the mean R over the mean resistivity, so in an anisotropic metal it mixes directions. It's left out where the anisotropy is extreme, or puts it above the mobility for every choice of axes. The ballistic conductance is per area of the named plane. x lies along a, y in the plane of a and b, and z at right angles to both.", "tests": "Our tests, as shares of a Hall tensor's largest component (or of 0.5e-10 m³/C, if that is more), for assumed scattering: in the main method, finer meshes and sheets moved about 4,000 metals' tensors at 0 K by a median 0.3%, about one in 100 by over 10%, and the worst by 56%. Our own sum over the triangles stands in for the orbits where the usual sheets failed, where ρλ differs over tenfold between directions, or where the tensors at 0 and 295 K lie very far apart. In PBEsol, VASP with BoltzTraP2 repeated 131 cells of up to 8 atoms within a median 2.5% for equal paths and 5% for equal times, though a tenth were over about 20% off, and the worst 73%. The finer settings moved the mean transverse magnetoresistance at 100 T nm by a median 0.3% of itself and up to 20%, where it's over 0.001%. HSE06's k-mesh is twice as coarse as the others', and neither it nor the phonons' meshes were tested.", "lab_check": "Our Hall coefficients missed their lab check, which was fixed beforehand for equal paths. In 15 nonmagnetic compounds at room temperature, two of them silicides and none an aluminide, the main method's differed from the measured ones by a median 59%, with one sign wrong, and 5 of 14 elements' signs were wrong too. For equal times the compounds' differed by 57%, with no sign wrong. With the phonons' own scattering they differed by 39%, with no sign wrong, in the 14 that gave a value. Most of the measurements are of films or were read off figures, and three doubtful ones were left out. Other studies of three of our worst misses, which we looked for only afterwards, differ from those used by up to tenfold and lie nearer to ours, so these figures may overstate our errors up to twofold.", "doubts": ["Some of these results are doubtful; see the notes after them."], "with_the_phonons'_scattering": "Its phonons weren't calculated, so its stability is unchecked too.", "Hall_coefficient_at_295_K_for_assumed_scattering_1e-10_m3_C": {"r²SCAN": {"equal_mean_free_paths": {"field along a": -3.4, "field along c": 7.7, "mean": 0.3}, "equal_relaxation_times": {"field along a": -4.06, "field along c": 1.15, "mean": -2.32}}, "PBEsol": {"equal_mean_free_paths": {"field along a": -3.72, "field along c": 7.97, "mean": 0.175}, "equal_relaxation_times": {"field along a": -2.9, "field along c": 2.4, "mean": -1.13}}, "LAK": {"equal_mean_free_paths": {"field along a": -3.37, "field along c": 6.72, "mean": -0.008}, "equal_relaxation_times": {"field along a": -4.43, "field along c": 0.223, "mean": -2.88}}, "HSE06": {"equal_mean_free_paths": {"field along a": -4.73, "field along c": 4.38, "mean": -1.69}, "equal_relaxation_times": {"field along a": -4.2, "field along c": -0.819, "mean": -3.08}}, "r²SCAN with spin–orbit coupling": {"equal_mean_free_paths": {"field along a": -3.66, "field along c": 7.28, "mean": -0.011}, "equal_relaxation_times": {"field along a": -3.78, "field along c": 1.07, "mean": -2.17}}}, "its_mean_for_equal_paths": {"sign": "The methods disagree on its sign.", "range_across_methods_1e-10_m3_C": 1.99, "as_percent_of_their_mean_size": 460.0, "equal_times_give_the_opposite_sign_in": ["r²SCAN", "PBEsol"]}, "from_that_mean": {"HSE06": {"sign": "as of electrons", "Hall_density_1e22_per_cm3": 3.68, "Hall_density_per_atom": 0.506, "Hall_mobility_for_each_nm_of_path_cm2_V_s": 0.633}}, "by_band_in_r²SCAN_for_equal_paths": {"about": "The bands near the Fermi level, upwards in energy, but for those with next to no part. Two that a screw axis sticks together on a face of the zone count as one.", "bands": [{"percent_of_the_conductivity": 46.8, "part_of_the_mean_Hall_coefficient_1e-10_m3_C": 9.9}, {"percent_of_the_conductivity": 46.3, "part_of_the_mean_Hall_coefficient_1e-10_m3_C": -8.26}, {"percent_of_the_conductivity": 6.9, "part_of_the_mean_Hall_coefficient_1e-10_m3_C": -1.34}]}, "magnetoresistance": {"about": "The rise of the resistivity in a field, in % and to no finer than 0.001, for equal paths. It depends only on the field times the path. A mean is over fields and currents along x, y and z. These values have no lab check.", "transverse_mean": {"r²SCAN": {"100 T nm": 3.1, "1000 T nm": 78.0}, "PBEsol": {"100 T nm": 2.8, "1000 T nm": 75.0}, "LAK": {"100 T nm": 3.1, "1000 T nm": 79.0}, "HSE06": {"100 T nm": 3.2, "1000 T nm": 78.0}, "r²SCAN with spin–orbit coupling": {"100 T nm": 3.0, "1000 T nm": 78.0}}, "longitudinal_mean": {"r²SCAN": {"100 T nm": 1.7, "1000 T nm": 25.0}, "PBEsol": {"100 T nm": 1.5, "1000 T nm": 23.0}, "LAK": {"100 T nm": 1.8, "1000 T nm": 26.0}, "HSE06": {"100 T nm": 1.9, "1000 T nm": 25.0}, "r²SCAN with spin–orbit coupling": {"100 T nm": 1.8, "1000 T nm": 25.0}}, "in_r²SCAN_at_100_T_nm": {"field along x": {"current along x": 1.6, "current along y": 3.0, "current along z": 4.2}, "field along y": {"current along x": 2.9, "current along y": 1.7, "current along z": 4.3}, "field along z": {"current along x": 2.0, "current along y": 2.0, "current along z": 1.9}}}, "Fermi_surface": {"r²SCAN": {"rho_lambda_1e-16_ohm_m2": {"along a": 24.1, "along c": 23.1, "mean": 23.8}, "mean_speed_1e5_m_s": 3.33, "ballistic_conductance_1e15_S_m2": {"(0001)": 0.311, "(10-10)": 0.306, "(11-20)": 0.311, "(10-11)": 0.319}}, "PBEsol": {"rho_lambda_1e-16_ohm_m2": {"along a": 23.2, "along c": 21.7, "mean": 22.7}, "mean_speed_1e5_m_s": 3.16, "ballistic_conductance_1e15_S_m2": {"(0001)": 0.331, "(10-10)": 0.319, "(11-20)": 0.324, "(10-11)": 0.337}}, "LAK": {"rho_lambda_1e-16_ohm_m2": {"along a": 25.0, "along c": 24.2, "mean": 24.7}, "mean_speed_1e5_m_s": 3.29, "ballistic_conductance_1e15_S_m2": {"(0001)": 0.297, "(10-10)": 0.294, "(11-20)": 0.299, "(10-11)": 0.306}}, "HSE06": {"rho_lambda_1e-16_ohm_m2": {"along a": 27.3, "along c": 25.8, "mean": 26.8}, "mean_speed_1e5_m_s": 4.02, "ballistic_conductance_1e15_S_m2": {"(0001)": 0.274, "(10-10)": 0.27, "(11-20)": 0.274, "(10-11)": 0.284}}, "r²SCAN with spin–orbit coupling": {"rho_lambda_1e-16_ohm_m2": {"along a": 24.4, "along c": 24.9, "mean": 24.5}, "mean_speed_1e5_m_s": 3.22, "ballistic_conductance_1e15_S_m2": {"(0001)": 0.29, "(10-10)": 0.3, "(11-20)": 0.303, "(10-11)": 0.304}}}, "at_0_K": {"Hall_coefficient_1e-10_m3_C": {"r²SCAN": {"equal_mean_free_paths": {"field along a": -5.51, "field along c": 8.18, "mean": -0.944}, "equal_relaxation_times": {"field along a": -5.09, "field along c": 1.08, "mean": -3.03}}}, "largest_change_of_a_component_with_finer_meshes_and_sheets_in_r²SCAN": {"equal_mean_free_paths": {"1e-10_m3_C": 0.008, "percent_of_the_largest_component": 0.1}, "equal_relaxation_times": {"1e-10_m3_C": 0.017, "percent_of_the_largest_component": 0.3}}}, "copper_calculated_likewise": {"Hall_coefficient_at_295_K_1e-10_m3_C": {"with_the_phonons'_scattering": {"r²SCAN": -0.399, "PBEsol": -0.389, "RPBE": -0.477}, "equal_mean_free_paths": {"r²SCAN": -0.357, "PBEsol": -0.358, "LAK": -0.35, "HSE06": -0.375}, "equal_relaxation_times": {"r²SCAN": -0.452, "PBEsol": -0.453, "LAK": -0.444, "HSE06": -0.472}}, "transverse_magnetoresistance_at_100_T_nm_percent": {"r²SCAN": 0.027, "PBEsol": 0.027, "LAK": 0.027, "HSE06": 0.028}}, "structure_in_r²SCAN": {"conventional_cell": {"lengths_A": [7.0256, 7.0256, 3.5331], "angles_deg": [90.0, 90.0, 120.0]}, "primitive_vectors_A": [[7.0256, 0.0, 0.0], [-3.5128, 6.0843, 0.0], [0.0, 0.0, 3.5331]], "fractional_sites": [["Mg", 0.0, 0.0, 0.0], ["Rh", 0.534, 0.466, 0.0], ["Rh", 0.534, 0.0679, 0.0], ["Rh", 0.9321, 0.466, 0.0], ["Rh", 0.1924, 0.8076, 0.5], ["Rh", 0.1924, 0.3847, 0.5], ["Rh", 0.6153, 0.8076, 0.5], ["P", 0.3333, 0.6667, 0.0], ["P", 0.8136, 0.1864, 0.5], ["P", 0.8136, 0.6272, 0.5], ["P", 0.3728, 0.1864, 0.5]]}, "notes_on_the_results": {"doubts": ["In HSE06 the program warned of a possible lower state, with a gap or unpaired spins, though true metals can get that warning too. None was searched for.", "The mean Hall coefficient's sign depends on the scattering: r²SCAN's for equal paths is the opposite of that for equal times, and so may be wrong.", "In r²SCAN its bands' parts of the mean Hall coefficient for equal paths nearly cancel, so unequal scattering could change even its sign."]}, "run_times": ["r²SCAN relaxation of the crystal, with a search for lower electronic states, in our DFT code (11 atoms): 245 s on 32 vCPUs (Intel Xeon).", "r²SCAN Fermi sheets at 295 K, with their orbits in a magnetic field, in our DFT code (11 atoms): 401 s on 16 vCPUs (Intel Xeon).", "r²SCAN Fermi sheets at 0 K, with their orbits in a magnetic field, in our DFT code, 2 runs (11 atoms): 18 to 77 s each on 16 vCPUs (AMD EPYC, Intel Xeon).", "PBEsol Fermi sheets at 295 K, with their orbits in a magnetic field, in our DFT code (11 atoms): 180 s on 16 vCPUs (Intel Xeon).", "LAK Fermi sheets at 295 K, with their orbits in a magnetic field, in our DFT code (11 atoms): 184 s on 16 vCPUs (Intel Xeon).", "HSE06 Fermi sheets at 295 K, with their orbits in a magnetic field, in our DFT code (11 atoms): 256 s on 16 vCPUs (Intel Xeon).", "r²SCAN with spin–orbit coupling Fermi sheets at 295 K, with their orbits in a magnetic field, in our DFT code, in which at least one calculation stopped for want of memory: 310 s on 16 vCPUs (Intel Xeon).", "r²SCAN with spin–orbit coupling Fermi sheets at 295 K, with their orbits in a magnetic field, in our DFT code (11 atoms): 159 s on 16 vCPUs (Intel Xeon).", "r²SCAN with spin–orbit coupling Fermi sheets at 295 K, for the sum over their triangles, in our DFT code, 2 runs (11 atoms): 70 to 376 s each on 16 vCPUs (AMD EPYC)."]}